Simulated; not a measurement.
{"title": "Selective deposition: a molecule's loss from a full layer of Si(nBu)(OH)₃ [butyltrihydroxysilane] on bare Cu(111), by H₂ [hydrogen]", "notation": "A star marks what is bound to the surface. Where an atom or a bond is called the face's, it may be the layer's.", "scope": "Only a few sorts of loss were searched, and “the by-product” is whatever leaves the layer. The co-reactant has to react within the layer. Any that splits elsewhere on the metal and diffuses in is left out. No other isomer of what leaves was searched.", "series": [{"series": "Selective deposition: a molecule's loss from a layer of Si(nBu)(OH)₃ [butyltrihydroxysilane] on each surface, by H₂ [hydrogen]", "what_changes": "the surface"}, {"series": "Selective deposition: a molecule's loss from a layer of each inhibitor on bare Cu(111), by H₂ [hydrogen]", "what_changes": "the inhibitor"}, {"series": "Selective deposition: a molecule's loss from a layer of Si(nBu)(OH)₃ [butyltrihydroxysilane] on bare Cu(111), by each co-reactant", "what_changes": "the co-reactant"}], "method": {"slab": "The slab was cut from the bulk crystal, with 4 atomic layers. The lowest 2 are held at the bulk's places. Its pattern was then repeated in a wider cell. It carries a layer of SiC₄H₁₁O₃ from Si(nBu)(OH)₃, held by O–Cu bonds (Si(nBu)(OH)₃ → SiC₄H₁₁O₃* + ½ H₂), with 8 in the cell, or 5.4 per nm². Learned potentials proposed that packing, and it's full by our own criterion. For each sort of loss up to three molecules were tried, from the half that the potential finds better held (or the nearest pairs, for a disulfide), and the easiest is given. A weaker one may go sooner, and the last ones later. For this record DFT relaxed all but the 54 held atoms of the slab's 260 (Cu₁₀₈Si₈C₃₂H₈₈O₂₄), in a periodic cell of 13.08 by 13.08 Å at 120° (1.48 nm²) that is 30 Å high.", "dft": "Plane-wave PAW DFT, with a cutoff of 540 eV (around which the plane waves fade out), a 2×2 mesh of k-points shifted from Γ by 0.5 and 0.5 of a step, Gaussian smearing of 0.2 eV and a dipole correction. Each gas is one molecule in a box, at the same cutoff. Structures were converged on r²SCAN+rVV10's own forces, to 0.03 eV/Å unless a doubt says otherwise, by our optimiser, in which a learned potential only chooses the next point. Each energy is then a single point with a search for lower electronic states, magnetic ones included. The values in optB88-vdW, rev-vdW-DF2 and RPBE are such single points on r²SCAN+rVV10's structures, and not those methods' own minima or saddles. RPBE has no dispersion term, so can put a state that dispersion binds, as it does a large adsorbed molecule, far too high.", "search_for_poses": "The bound state is the lowest unreacted one that the searches for reactions met, so only places near the reacting sites were tried.", "search_for_reactions": "The sorts of reaction were chosen by rule, from the molecule's groups and the face's sites. Each was searched with the potential PET-MAD (PET-MAD-S 1.6, learned from r²SCAN without spin), with D3(BJ) added, from many docked starts at a few sites of each kind, by climbing from half-made bonds and by driving them. DFT followed the likeliest paths of the likeliest sorts, going by their tops and by how firmly their products are held. A product is its own path's, and a lower one may lie at another site. A saddle has a negative curvature in DFT, and was followed down on both sides. No barrier was searched for between the gas, the bound state and a path's own start. A lower path, or another reaction altogether, may exist.", "warnings": "The optimiser's points go through the program's interface for dynamics, which can warn of a trajectory's energy whenever the search jumps to an unrelated structure. A real change of electronic state at a given structure shows against its single point, and is then listed as a doubt.", "states": "All of these are r²SCAN+rVV10's, unless a key names another method. An atom's number is its place in the cell, and a bonded neighbour is any atom within about 1.3 times the sum of the covalent radii, which at a saddle can be a mere contact. Energies count from the surface before the step, with any arriving gas far away. An imaginary wavenumber is from DFT's curvature along a direction that the optimiser's model gave, so its size is a lower limit. Where a molecule has no bound empty level, its LUMO is a state of its box. The dipole is the whole cell's, and is positive where its positive end is on top. Lists of vibrations hold the other atoms still, and so can give a smaller imaginary one. Positions are those of the molecule and the atoms that hold it, with the vacuum along +z."}, "known_errors": ["This method's transition states missed our check against measurements: r²SCAN+rVV10 put 18 of 19, mostly of small molecules on silicon and metals, lower against the gas than experiments do, and was off by 0.38 eV on average (76% of their mean size, or 3.7 decades in a rate at 250 °C), and rev-vdW-DF2 by 0.30 eV (59%). A second check judged r²SCAN+rVV10's mean errors by pass marks that we fixed beforehand. Its measurements are mostly of small molecules, and its desorptions mostly of weakly bound ones, near 200 K. The 55 free-energy barriers to desorption from metals were 22% off, mostly too high, which passes, but is no better than guessing one value for all (rev-vdW-DF2 was 30% off, mostly too low, and misses). Without Au and Ag r²SCAN+rVV10's error is 32%, which would miss. The 31 on bare oxides and graphite were 18% off, which passes (rev-vdW-DF2 was 29% off, and misses). The 20 prefactors of desorption were 1.5 decades off, mostly too high, which only just passes, but is no better than guessing one value for all. The 16 free-energy barriers to a first reaction on metals were 26% off, mostly too low, which misses (rev-vdW-DF2 was 26% off, mostly too low, and misses). The 14 free-energy barriers to a layer's decomposition on metals were 51% off, mostly too high, which misses, and is no better than guessing one value for all (rev-vdW-DF2 was 50% off, and misses). The worst was four times too high, in a perfect layer that left its fragments no free site, and 3 more layers gave no value. The 10 chances that a precursor reacts at a collision were 4.2 decades off, too high in 8, which misses, and is no better than guessing one value for all (rev-vdW-DF2 was 4.0 decades off, too high in 8, and misses). About half of those references are our estimates from the dose that saturates a face, whereas the calculation is for its best site. The 12 chances that H₂ or CH₄ reacts at a collision with a metal were 1.6 decades off, too high in 12, which passes (rev-vdW-DF2 was 1.0 decades off, too high in 10, and passes). The 43 full layers' densities were 27% off, which misses. On metals the outcome was right for 42 of 43 molecules that react on heating, and 18 of 27 that leave whole, which misses. Another 5 of its slowest cases hadn't ended. No rate was checked for a precursor of Mo, Ru or Hf, on a native oxide, or for any precursor on a layer.", "Outside the rates, energies are electronic ones, extrapolated to no smearing, with no zero-point, thermal or entropy terms and no spin–orbit coupling. They hold for this slab and coverage, and the slab's size wasn't varied for this case.", "The layer is one small, perfect patch, and its neighbours' rearranging adds noise to every energy. A molecule beside a gap, a step or an earlier loss may go much sooner. One that has made further bonds to the face or to its neighbours, which this layer leaves out, may go much later.", "These are calculated steps on ideal slabs, and no forecast of whether or where a film grows, even where the methods agree. A rule that we built on such steps called 22 of 50 published cases of selective deposition rightly (44%), where always saying “no selectivity” gets 25."], "binding": {"value": {"quantity": "adsorption energy, which is negative where it binds. With its sign turned it's the barrier to desorption, if none lies in the way of adsorption", "eV": {"r²SCAN+rVV10": -0.04, "optB88-vdW": -0.05, "rev-vdW-DF2": -0.03, "RPBE": 0.07}, "agreement": "The slab's 3 methods with dispersion agree on the sign, and span 0.02 eV, about a value near zero. RPBE, without dispersion, has the opposite sign to r²SCAN+rVV10."}, "held_by": "no bond or hydrogen bond, going by distances", "shortest_distances_Å": {"its H to the face's H": 2.55}, "states": {"the surface alone": {"bonded_neighbours_Å": {"C205": "H210 1.09, H211 1.09, H209 1.09, C206 1.52", "H210": "C205 1.09"}, "bader_charges_e": {"C205": 0.04, "H210": -0.01}, "work_function_eV": 4.05, "dipole_e_Å": 0.72}, "the free molecule": {"bonded_neighbours_Å": {"H261": "H262 0.74", "H262": "H261 0.74"}, "bader_charges_e": {"H261": 0.0, "H262": 0.0}, "homo_lumo_gap_eV": {"r²SCAN+rVV10": 10.91}}, "the bound molecule": {"bonded_neighbours_Å": {"C205": "H210 1.09, H211 1.09, H209 1.09, C206 1.52", "H210": "C205 1.09", "H261": "H262 0.74", "H262": "H261 0.74"}, "bader_charges_e": {"C205": 0.04, "H210": -0.02, "H261": 0.0, "H262": 0.0, "sum over the atoms from the gas": 0.0}, "work_function_eV": 4.05, "dipole_e_Å": 0.73}}, "vibrations": {"method": "r²SCAN+rVV10, harmonic, with imaginary wavenumbers written as negative", "moving_atoms": "H2", "zero_point_energy_less_the_reactants_eV": 0.04, "wavenumbers_per_cm": [4405, 155, 136, 127, 95, 80]}, "positions_Å": "C205 7.40 7.40 20.41; C206 8.26 7.22 19.16; H209 6.70 6.57 20.52; H210 8.01 7.45 21.31; H211 6.81 8.32 20.35; H261 9.06 4.48 22.14; H262 8.65 5.04 21.87"}, "reactions": [{"sort": "the group's replacement by the co-reactant", "equation": "C₄H₁₁O₃Si* + H₂ → Si(nBu)(OH)₃ + H*", "reacting_bonds": {"where_the_path's_search_began": "at a Cu atom bonded to nine Cu, for the first molecule that was tried", "bonds_to_form": ["H262–O164"], "bonds_to_break": ["H261–H262"], "pairs_that_the_search_drew_together": ["H261–Cu98"], "bonds_free_to_break_or_stay": ["O161–Cu88", "O164–Cu93"]}, "outcome": "Two saddles were found on the path.", "doubts": ["Some of these results are doubtful; see the notes after them."], "values": [{"quantity": "barrier, from the bound molecule to the highest saddle", "eV": {"r²SCAN+rVV10": 1.17, "optB88-vdW": 1.28, "rev-vdW-DF2": 1.27, "RPBE": 1.63}, "agreement": "The slab's 3 methods with dispersion span 0.11 eV, or 9% of r²SCAN+rVV10's value."}, {"quantity": "energy of the highest saddle, from the reactants apart", "eV": {"r²SCAN+rVV10": 1.14, "optB88-vdW": 1.22, "rev-vdW-DF2": 1.23, "RPBE": 1.7}, "agreement": "The slab's 3 methods with dispersion agree on the sign, and span 0.09 eV, or 8% of r²SCAN+rVV10's value. RPBE, without dispersion, has the same sign as r²SCAN+rVV10."}, {"quantity": "reaction energy with all the products on the surface, from the reactants apart", "eV": {"r²SCAN+rVV10": 0.17, "optB88-vdW": 0.26, "rev-vdW-DF2": 0.21, "RPBE": 0.22}, "agreement": "The slab's 3 methods with dispersion agree on the sign, and span 0.09 eV, or 53% of r²SCAN+rVV10's value. RPBE, without dispersion, has the same sign as r²SCAN+rVV10."}, {"quantity": "reaction energy with the by-product in the gas, from the reactants apart", "eV": {"r²SCAN+rVV10": 2.11, "optB88-vdW": 2.29, "rev-vdW-DF2": 1.86, "RPBE": -1.23}, "agreement": "The slab's 3 methods with dispersion agree on the sign, and span 0.43 eV, or 20% of r²SCAN+rVV10's value. RPBE, without dispersion, has the opposite sign to r²SCAN+rVV10."}, {"quantity": "desorption energy of the by-product, which includes the surface's relaxation afterwards, with no barrier searched for", "eV": {"r²SCAN+rVV10": 1.94, "optB88-vdW": 2.03, "rev-vdW-DF2": 1.65, "RPBE": -1.45}, "agreement": "The slab's 3 methods with dispersion agree on the sign, and span 0.38 eV, or 20% of r²SCAN+rVV10's value. RPBE, without dispersion, has the opposite sign to r²SCAN+rVV10."}], "states": [{"state": "the path's start", "is": "a minimum", "energy_eV": 0.28, "lengths_Å": {"H262–O164": 3.19, "H261–H262": 0.74, "H261–Cu98": 4.95, "O161–Cu88": 2.09, "O164–Cu93": 1.97}}, {"state": "saddle 1", "is": "a saddle", "energy_eV": 1.14, "lengths_Å": {"H262–O164": 2.03, "H261–H262": 0.74, "H261–Cu98": 3.54, "O161–Cu88": 2.1, "O164–Cu93": 1.95}, "angles_deg": {"H261–H262–O164": 116, "Cu93–O164–H262": 85}, "imaginary_wavenumber_per_cm": 205, "bonded_neighbours_Å": {"Cu88": "O161 2.10, 9 Cu at 2.48 to 2.57", "Cu93": "O164 1.95, 9 Cu at 2.47 to 2.58", "Cu98": "9 Cu at 2.41 to 2.54", "O161": "H220 1.00, Si147 1.66, Cu88 2.10", "O164": "Si147 1.60, Cu93 1.95", "H261": "H262 0.74", "H262": "H261 0.74"}, "bader_charges_e": {"Cu88": 0.19, "Cu93": 0.21, "Cu98": 0.04, "O161": -1.47, "O164": -1.5, "H261": -0.01, "H262": -0.01}, "work_function_eV": 4.06, "dipole_e_Å": 0.72}, {"state": "intermediate 1", "is": "a minimum", "energy_eV": 0.68, "lengths_Å": {"H262–O164": 1.86, "H261–H262": 0.79, "H261–Cu98": 2.97, "O161–Cu88": 2.13, "O164–Cu93": 1.98}, "other_bonds_since_the_reactants": "Cu94–H261 and Cu94–H262 formed"}, {"state": "saddle 2", "is": "a saddle", "energy_eV": 0.93, "lengths_Å": {"H262–O164": 1.22, "H261–H262": 0.98, "H261–Cu98": 2.83, "O161–Cu88": 2.18, "O164–Cu93": 2.1}, "angles_deg": {"H261–H262–O164": 172, "Cu93–O164–H262": 81}, "imaginary_wavenumber_per_cm": 874, "bonded_neighbours_Å": {"Cu88": "O161 2.18, 9 Cu at 2.48 to 2.58", "Cu93": "O164 2.10, 9 Cu at 2.46 to 2.64", "Cu98": "9 Cu at 2.40 to 2.53", "O161": "H220 1.00, Si147 1.65, Cu88 2.18", "O164": "H262 1.22, Si147 1.63, Cu93 2.10", "H261": "H262 0.98, Cu94 1.54", "H262": "H261 0.98, O164 1.22"}, "bader_charges_e": {"Cu88": 0.18, "Cu93": 0.16, "Cu98": 0.04, "O161": -1.48, "O164": -1.45, "H261": -0.3, "H262": 0.44}, "work_function_eV": 4.04, "dipole_e_Å": 0.73, "other_bonds_since_the_reactants": "Cu94–H261 formed"}, {"state": "the path's end", "is": "a minimum", "energy_eV": 0.17, "lengths_Å": {"H262–O164": 0.97, "H261–H262": 2.07, "H261–Cu98": 1.68, "O161–Cu88": 2.37, "O164–Cu93": 2.97}, "bonded_neighbours_Å": {"Cu88": "9 Cu at 2.48 to 2.59", "Cu93": "H261 1.69, 9 Cu at 2.46 to 2.56", "Cu98": "H261 1.68, 9 Cu at 2.43 to 2.55", "O161": "H220 1.00, Si147 1.64", "O164": "H262 0.97, Si147 1.65", "H261": "Cu94 1.67, Cu98 1.68, Cu93 1.69", "H262": "O164 0.97"}, "bader_charges_e": {"Cu88": 0.14, "Cu93": 0.1, "Cu98": 0.11, "O161": -1.5, "O164": -1.46, "H261": -0.29, "H262": 0.63}, "work_function_eV": 3.9, "dipole_e_Å": 0.85, "other_bonds_since_the_reactants": "Cu93–H261 and Cu94–H261 formed"}, {"state": "the surface after the step", "is": "a minimum", "lengths_Å": {"H261–Cu98": 1.76}, "bonded_neighbours_Å": {"Cu88": "9 Cu at 2.43 to 2.54", "Cu93": "H261 1.68, 9 Cu at 2.46 to 2.55", "Cu98": "H261 1.76, 9 Cu at 2.44 to 2.57", "H261": "Cu93 1.68, Cu94 1.75, Cu98 1.76"}, "bader_charges_e": {"Cu88": -0.01, "Cu93": 0.08, "Cu98": 0.1, "H261": -0.33}, "work_function_eV": 4.0, "dipole_e_Å": 0.77, "other_bonds_since_the_reactants": "Cu93–H261 and Cu94–H261 formed"}, {"state": "the leaving gas", "is": "a molecule of SiC₄H₁₂O₃", "lengths_Å": {"H262–O164": 0.96}, "bonded_neighbours_Å": {"O161": "H220 0.96, Si147 1.65", "O164": "H262 0.96, Si147 1.64", "H262": "O164 0.96"}, "bader_charges_e": {"O161": -1.44, "O164": -1.43, "H262": 0.6}, "homo_lumo_gap_eV": {"r²SCAN+rVV10": 6.61}}], "vibrations_at_its_top": {"method": "r²SCAN+rVV10, harmonic, with imaginary wavenumbers written as negative", "moving_atoms": "C4H17O6Si", "zero_point_energy_less_the_reactants_eV": 0.18, "wavenumbers_per_cm": [4387, 3152, 3100, 3092, 3081, 3051, 3034, 3014, 3011, 3002, 2992, 2985, 2963, 2886, 2833, 2702, 1492, 1488, 1478, 1464, 1432, 1395, 1370, 1328, 1319, 1304, 1262, 1237, 1228, 1218, 1215, 1137, 1115, 1109, 1098, 1067, 1040, 1025, 1000, 952, 935, 921, 920, 912, 894, 887, 874, 851, 830, 812, 742, 737, 728, 713, 687, 681, 679, 580, 463, 452, 413, 377, 365, 349, 343, 336, 322, 313, 284, 262, 257, 256, 243, 225, 196, 187, 165, 140, 134, 128, 113, 71, 63, -228]}, "positions_Å": {"saddle 1": "Cu88 5.14 3.80 12.22; Cu93 7.30 2.47 12.15; Cu98 9.42 1.21 12.03; Si147 6.28 2.67 15.06; C148 6.79 2.55 20.48; C149 7.08 3.31 19.19; C150 6.72 2.52 17.93; C151 6.95 3.35 16.67; H152 7.32 1.60 20.51; H153 7.08 3.12 21.36; H154 5.72 2.33 20.56; H155 8.14 3.58 19.14; H156 6.53 4.25 19.18; H157 7.30 1.60 17.89; H158 5.66 2.21 18.00; H159 6.48 4.33 16.80; H160 8.02 3.55 16.56; O161 5.48 3.91 14.29; O162 5.10 1.53 15.35; H163 5.31 0.75 14.77; O164 7.28 1.96 14.03; H220 5.59 4.84 14.65; H261 9.13 3.32 14.87; H262 8.88 3.20 14.18", "the surface after the step": "Cu88 5.13 3.77 12.07; Cu93 7.26 2.51 12.12; Cu94 9.44 3.73 12.10; Cu98 9.37 1.26 12.08; H261 8.64 2.52 13.07"}, "notes_on_the_results": {"doubts": ["At saddle 1 none of the step's own bonds is clearly forming or breaking: each is either well beyond a bond's length or little changed by the unstable mode, in which H262 moves most. So it's either a very loose saddle or that of another motion on the way, such as a group's turning. Values that rest on it are this path's, and a better path may lie lower."]}}], "rates": {"about": "Rates are by transition-state theory, from each named method's energies on r²SCAN+rVV10's structures, with a value for each temperature. The spread is the range of the methods' logarithms. rev-vdW-DF2 and optB88-vdW are close kin, so their agreement shows little. Gases are ideal, with their translation, rigid rotation, symmetry number and spin. Calculated vibrations are r²SCAN+rVV10's harmonic ones, of the whole molecule and of the surface's light atoms that it engages. A small imaginary one counts as real, and any under 50 cm⁻¹ is raised to that. Every site is taken to cover 0.2 nm², to match the calculated one, to ignore its neighbours and to trap each molecule that strikes it while it's empty. Desorption follows from that by detailed balance. “At once” marks a constant over kT/h, about 10¹³ s⁻¹, where this theory fails and no spread is given. A reaction's rate is how fast an unreacted site is converted for good, if that were its only reaction. A layer's group that leaves as a molecule counts as lost only once it's in the gas. The rate includes the wait for a molecule, so it can't exceed the collisions, and methods that all reach that limit may still differ on the barrier. Tunnelling, other conformers and a weakly bound molecule's free gliding are left out, so the spread isn't the whole error. These are single steps on an ideal face, and not rates of growth.", "celsius": [150, 250, 350, 450], "gas_pressure_Pa": 10, "log10_collisions_with_a_site_per_second": [5.3, 5.2, 5.2, 5.1], "the_whole_molecule": {"vibrations": "calculated", "entropy_of_adsorption_J_per_mol_K_at_250_C_and_1_bar": -57, "desorption": {"log10_prefactor_per_second_at_250_C": 12.0, "log10_rate_constant_per_second": {"r²SCAN+rVV10": [12.6, 12.5, 12.4, 12.3], "rev-vdW-DF2": [12.6, 12.5, 12.4, 12.3], "optB88-vdW": [12.4, 12.4, 12.3, 12.2], "spread": [0.2, 0.1, 0.1, 0.1]}}, "log10_share_of_sites_taken_if_it_did_not_react": {"r²SCAN+rVV10": [-7.4, -7.3, -7.2, -7.2], "rev-vdW-DF2": [-7.4, -7.3, -7.3, -7.2], "optB88-vdW": [-7.2, -7.1, -7.1, -7.1], "spread": [0.2, 0.2, 0.2, 0.1]}}, "reactions": [{"equation": "C₄H₁₁O₃Si* + H₂ → Si(nBu)(OH)₃ + H*", "vibrations": "calculated", "over_its_transition_state_from_the_bound_molecule": {"log10_prefactor_per_second_at_250_C": 9.9, "arrhenius_activation_energy_eV_at_250_C": {"r²SCAN+rVV10": 1.24, "rev-vdW-DF2": 1.34, "optB88-vdW": 1.35}, "log10_rate_constant_per_second": {"r²SCAN+rVV10": [-5.0, -2.1, -0.2, 1.2], "rev-vdW-DF2": [-6.1, -3.1, -1.0, 0.5], "optB88-vdW": [-6.2, -3.1, -1.1, 0.4], "spread": [1.2, 1.0, 0.9, 0.8]}}, "log10_reverse_rate_constant_per_second": {"r²SCAN+rVV10": [1.3, 3.5, 4.9, 6.0], "rev-vdW-DF2": [0.6, 2.9, 4.4, 5.6], "optB88-vdW": [1.3, 3.5, 5.0, 6.0], "spread": [0.7, 0.6, 0.6, 0.4]}, "desorption_of_its_by_product": {"log10_prefactor_per_second_at_250_C": 21.3, "arrhenius_activation_energy_eV_at_250_C": {"r²SCAN+rVV10": 1.83, "rev-vdW-DF2": 1.54, "optB88-vdW": 1.91}, "log10_rate_constant_per_second": {"r²SCAN+rVV10": [-0.5, 3.7, 6.5, 8.5], "rev-vdW-DF2": [3.0, 6.5, 8.9, 10.6], "optB88-vdW": [-1.5, 2.9, 5.8, 7.9], "spread": [4.5, 3.6, 3.1, 2.7]}}, "log10_chance_that_a_colliding_molecule_reacts_before_it_leaves": {"r²SCAN+rVV10": [-19.4, -14.8, -12.6, -11.2], "rev-vdW-DF2": [-18.8, -15.6, -13.4, -11.9], "optB88-vdW": [-21.5, -16.2, -13.4, -11.8], "spread": [2.7, 1.4, 0.8, 0.7]}, "log10_rate_per_site_per_second": {"r²SCAN+rVV10": [-14.1, -9.6, -7.5, -6.0], "rev-vdW-DF2": [-13.5, -10.4, -8.3, -6.7], "optB88-vdW": [-16.2, -11.0, -8.2, -6.6], "spread": [2.7, 1.4, 0.8, 0.7]}}]}, "run_times": ["r²SCAN+rVV10 relaxation, with the learned potential PET-MAD choosing the steps, 5 runs (242 to 262 atoms): 254 to 1,237 s each on 16 vCPUs (AMD EPYC, Intel Xeon).", "r²SCAN+rVV10 single point, with a search for lower electronic states, 10 runs (242 to 262 atoms): 1,348 to 4,652 s each on 16 vCPUs (AMD EPYC, Intel Xeon).", "r²SCAN+rVV10 relaxation of a molecule in the DFT code, with the learned potential PET-MAD choosing the steps, 2 runs (2 to 20 atoms): 13 to 58 s each on 8 vCPUs (AMD EPYC, Intel Xeon).", "r²SCAN+rVV10 single point of a molecule in the DFT code, with a search for lower electronic states, 2 runs (2 to 20 atoms): 18 to 53 s each on 8 vCPUs (AMD EPYC, Intel Xeon).", "search for the step's paths with the learned potential PET-MAD and D3(BJ) (262 atoms): 11,168 s on 32 vCPUs (AMD EPYC).", "r²SCAN+rVV10 search for saddles and their ends in the DFT code, with the learned potential PET-MAD choosing the steps (262 atoms): 6,644 s on 16 vCPUs (AMD EPYC).", "anneals by molecular dynamics, and relaxations with a learned potential, and not DFT (242 atoms): 37 s on one shared H100.", "rev-vdW-DF2 single point of a molecule in the DFT code, with a search for lower electronic states, 2 runs (2 to 20 atoms): 10 to 50 s each on 8 vCPUs (AMD EPYC, Intel Xeon).", "optB88-vdW single point of a molecule in the DFT code, with a search for lower electronic states, 2 runs (2 to 20 atoms): 10 to 49 s each on 8 vCPUs (AMD EPYC, Intel Xeon).", "RPBE single point of a molecule in the DFT code, with a search for lower electronic states, 2 runs (2 to 20 atoms): 6 to 27 s each on 8 vCPUs (AMD EPYC, Intel Xeon).", "rev-vdW-DF2 single point, with a search for lower electronic states (260 atoms): 1,274 s on 16 vCPUs (AMD EPYC).", "optB88-vdW single point, with a search for lower electronic states (260 atoms): 893 s on 16 vCPUs (AMD EPYC).", "RPBE single point, with a search for lower electronic states (260 atoms): 1,776 s on 16 vCPUs (Intel Xeon).", "rev-vdW-DF2 single points on 5 structures in the DFT code, with a search for lower electronic states (262 atoms): 5,406 s on 16 vCPUs (AMD EPYC).", "optB88-vdW single points on 5 structures in the DFT code, with a search for lower electronic states (262 atoms): 5,821 s on 16 vCPUs (AMD EPYC).", "RPBE single points on 5 structures in the DFT code, with a search for lower electronic states (262 atoms): 8,071 s on 16 vCPUs (Intel Xeon).", "r²SCAN+rVV10 force constants by finite differences in the DFT code, 12 runs (242 to 262 atoms): 451 to 10,051 s each on 16 vCPUs (AMD EPYC, Intel Xeon).", "r²SCAN+rVV10 force constants by finite differences in the DFT code, 2 runs (2 to 20 atoms): 25 to 1,237 s each on 8 vCPUs (AMD EPYC, Intel Xeon)."]}